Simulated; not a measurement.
{"formula": "C12H6Cl2N4O5", "space_group": "P-1", "property": "Bader charges", "method": {"name": "r²SCAN+rVV10, with Bader's analysis of the density", "program": "our DFT code", "known_error": "In our tests on over 100 crystals, our DFT code's and VASP's mean charges of an element differed by 0.01 e in the median, and by about 0.3 e at most, in perchlorates, where our DFT code's match a calculation with all the electrons."}, "notes": ["Sites are numbered by element in the order of the structure's list, and are given only where an element's atoms differ by 0.05 e or more.", "A Bader charge is not an oxidation state: in a salt it's usually smaller, and in an alloy it also counts how the atoms share the space.", "Our own script averages the atoms' charges, and gives any maximum of the density on a bond between two like atoms of a non-metal or metalloid to those atoms.", "The remaining notes are on the crystal's structure and ground state.", "In a crystal of molecules, the gap in r²SCAN+rVV10 was typically 35 to 45% narrower than by G₀W₀ in our tests."], "values": {"mean_charges_e": {"C": 0.15, "H": 0.13, "O": -0.48, "N": 0.07, "Cl": -0.2}, "charges_of_unlike_sites_e": {"C1": 0.25, "C2": 0.04, "C3": 0.05, "C4": 0.02, "C5": 0.28, "C6": 0.54, "C7": 0.02, "C8": 0.07, "C9": 0.02, "C10": 0.28, "C11": 0.1, "C12": 0.07, "H1": 0.15, "H2": 0.09, "H3": 0.14, "H4": 0.13, "H5": 0.1, "H6": 0.17, "O1": -0.45, "O2": -0.48, "O3": -0.48, "O4": -0.52, "O5": -0.47, "N1": 0.39, "N2": -0.52, "N3": 0.02, "N4": 0.4}, "mean_basin_volumes_Å3": {"C": 10.0, "H": 5.9, "O": 15.6, "N": 8.1, "Cl": 30.0}}, "structure": {"cell": {"a": 8.039, "b": 9.47, "c": 9.959, "alpha": 80.56, "beta": 69.63, "gamma": 72.9}, "sites": [["C", "2i", 0.0839, 0.0701, 0.1356], ["C", "2i", 0.0852, 0.2708, 0.9565], ["C", "2i", 0.1018, 0.7121, 0.0149], ["C", "2i", 0.1019, 0.9149, 0.8364], ["C", "2i", 0.1003, 0.7067, 0.5096], ["C", "2i", 0.1751, 0.8225, 0.4287], ["C", "2i", 0.1804, 0.1592, 0.0314], ["C", "2i", 0.175, 0.6089, 0.6059], ["C", "2i", 0.1956, 0.8056, 0.9137], ["C", "2i", 0.3324, 0.8336, 0.454], ["C", "2i", 0.335, 0.6216, 0.6204], ["C", "2i", 0.4149, 0.7345, 0.5449], ["H", "2i", 0.1103, 0.5219, 0.6642], ["H", "2i", 0.1559, 0.3436, 0.8763], ["H", "2i", 0.1708, 0.9893, 0.7575], ["H", "2i", 0.3262, 0.1421, 0.0105], ["H", "2i", 0.3399, 0.7929, 0.8958], ["H", "2i", 0.4617, 0.2529, 0.4427], ["O", "2i", 0.0872, 0.2801, 0.6254], ["O", "2i", 0.1536, 0.3866, 0.4108], ["O", "2i", 0.3115, 0.0791, 0.3736], ["O", "2i", 0.3497, 0.9031, 0.1587], ["O", "2i", 0.4198, 0.0674, 0.6434], ["N", "2i", 0.059, 0.3207, 0.5106], ["N", "2i", 0.0852, 0.9226, 0.3431], ["N", "2i", 0.1823, 0.9566, 0.2162], ["N", "2i", 0.4136, 0.9575, 0.3885], ["Cl", "2i", 0.2202, 0.5715, 0.1069], ["Cl", "2i", 0.4363, 0.4967, 0.7336]], "relaxed_in": "r²SCAN+rVV10", "starting_structure": "a measured one from the Crystallography Open Database"}, "ground_state": {"method": "r²SCAN+rVV10", "program": "our DFT code", "energy_above_hull_meV_per_atom": 569, "magnetic_order": "none"}, "notes_on_the_results": {"notes": ["The basins leave out 4% of the cell, where the density is under 0.001 electrons per bohr³."]}, "run_times": {"this_property": ["Our DFT code, r²SCAN+rVV10 single point with Bader charges (58 atoms, 75 k-points): 40 s on 16 vCPUs (AMD EPYC)."]}}